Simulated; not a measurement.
{"formula": "Mn4As6S3", "space_group": "R3m", "property": "band gap", "method": {"name": "HSE06, without phonons or spin–orbit coupling", "program": "dft", "known_error": "In our tests HSE06 left no gap in two magnets that are measured to have one of about 1 eV or more."}, "notes": ["The calculation keeps the crystal's symmetry, so it could miss a gap that needs orbitals or charges to order, or atoms to pair.", "The remaining notes are on the crystal's structure and ground state.", "r²SCAN can give a metal moments that are too large, or that the real one lacks, and can choose the wrong order."], "values": {"band_gap_eV": 0.0}, "structure": {"cell": {"a": 7.129, "c": 17.41}, "sites": [["Mn", "3a", 0, 0, 0], ["Mn", "9b", 0.1503, 0.8497, 0.8652], ["As", "3a", 0, 0, 0.2677], ["As", "3a", 0, 0, 0.4055], ["As", "3a", 0, 0, 0.7731], ["As", "9b", 0.1356, 0.8644, 0.1106], ["S", "9b", 0.1694, 0.8306, 0.6022]], "relaxed_in": "r²SCAN", "starting_structure": "a guess, made by putting other elements into another crystal's structure, and relaxing or resizing it with learned potentials"}, "ground_state": {"method": "r²SCAN", "program": "dft", "energy_above_hull_meV_per_atom": 208, "band_gap_eV": 0.0, "magnetic_order": "antiferromagnetic"}, "notes_on_the_results": {"notes": ["The valence and conduction bands overlap, by at least 0.33 eV."]}, "run_times": {"this_property": ["HSE06 single point with band energies, 2 runs (26 atoms, 32 k-points, bands at 2 k-points, spin-polarised): 2.4 to 2.5 min each on 32 vCPUs (AMD EPYC).", "PBEsol+U single point, 6 runs (26 atoms, 4 k-points, spin-polarised): 10 to 17 s each on 4 vCPUs (AMD EPYC), summing to 84 s.", "PBEsol+U search for the lowest filling of the orbitals (26 atoms, 4 k-points, spin-polarised, light settings): 10 s on 4 vCPUs (AMD EPYC).", "Together these used 2.7 vCPU-hours."]}}